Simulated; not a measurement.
{"formula": "TlWOCl4", "space_group": "C2/m", "property": "a calculation that gave no result", "of": {"calculation": "magnetocrystalline anisotropy", "settings": {"functional": "r2SCAN", "self-consistent": false}}, "method": {"name": "magnetocrystalline anisotropy, for the crystal as relaxed in r²SCAN+U+rVV10 (U = 3 eV on W)", "program": "dft"}, "notes": ["The remaining notes are on the crystal's structure and ground state.", "The magnetic orders were compared without spin–orbit coupling, which is strong on W, and can change which is lowest.", "r²SCAN+U+rVV10 can choose the wrong magnetic order, or give one to a crystal that really has none.", "A U can give moments to a compound with one d electron that really has none, as it does the metal SrVO₃, and VO₂, whose ions really pair."], "caution": "The crystal's structure or ground state is in some doubt; see the notes after the results.", "structure": {"cell": {"a": 12.139, "b": 3.777, "c": 7.54, "beta": 109.38}, "sites": [["Tl", "2a", 0, 0, 0], ["W", "2d", 0, 0.5, 0.5], ["O", "2c", 0, 0, 0.5], ["Cl", "4i", 0.3501, 0, 0.2004], ["Cl", "4i", 0.3596, 0, 0.6559]], "relaxed_in": "r²SCAN+U+rVV10 (U = 3 eV on W)", "starting_structure": "a calculated one, made by putting other elements into a structure from the Materials Project or the Crystallography Open Database and relaxing it with the learned potential PET-OMat"}, "ground_state": {"method": "r²SCAN+U+rVV10", "program": "dft", "energy_above_hull_meV_per_atom": 0, "magnetic_order": "antiferromagnetic"}, "notes_on_the_results": {"notes": ["The anisotropy is not settled, since r²SCAN loses the gap that the crystal has in its ground state; and since the spins' response to spin–orbit coupling could not be solved in second variation. The finest k-mesh has 144 points, with a smearing of 0.1 eV.", "The remaining notes are on the crystal's structure and ground state.", "The gap in r²SCAN+U+rVV10 may be too narrow, but a U on Mo or W can also open a gap in a crystal that is really a metal."]}, "run_times": {"this_calculation": ["r²SCAN single point with force-theorem magnetic anisotropy, stopped by an error (14 atoms, 64 k-points, spin-polarised): 39 s on 16 vCPUs (Intel Xeon).", "r²SCAN single point, 2 runs (14 atoms, spin-polarised): 26 s (64 k-points) and 59 s (144 k-points) on 16 vCPUs (Intel Xeon).", "pymatgen, Ewald sums of magnetic dipoles: 1 s on 4 vCPUs (AMD EPYC).", "Together these used 33 vCPU-minutes."]}}